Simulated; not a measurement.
{"formula": "V3Si", "space_group": "Pm-3n", "property": "relaxed structure and ground state", "method": {"name": "vdW-DF-cx", "program": "VASP 6.6.1", "in_general": "The crystal is relaxed with density functional theory in VASP, a plane-wave PAW code, using vdW-DF-cx, a nonlocal van der Waals functional, with spin. DFT starts from a learned potential's guess (PET-MAD or PET-OMat) where that lies near the starting structure, and from the starting structure too where the guess goes far. A few collinear magnetic orders are tried wherever a moment survives, and the relaxation keeps the starting symmetry unless such an order lowers it. All this is at 0 K, for perfectly ordered crystals, without zero-point energy, spin–orbit coupling or a Hubbard U. VASP gives the energies, forces and stresses, and our own optimiser moves the atoms and the cell, with the stress corrected for the finite cutoff."}, "structure": {"cell": {"a": 4.658}, "sites": [["V", "6c", 0.25, 0, 0.5], ["Si", "2a", 0, 0, 0]], "relaxed_in": "vdW-DF-cx", "starting_structure": "a measured one from the Crystallography Open Database", "before_relaxation": {"space_group": "Pm-3n", "cell": {"a": 4.732}, "sites": [["V", "6c", 0.25, 0, 0.5], ["Si", "2a", 0, 0, 0]]}}, "values": {"volume_Å3_per_atom": 12.64, "density_g_per_cm3": 5.94, "formation_energy_eV_per_atom": -0.49, "band_gap_eV": 0.0, "magnetic_order": "none"}, "measured": ["Measured at an unlisted temperature: a = 4.732 Å (Kitchingman et al., Journal of Applied Crystallography 12, 473, 1979; COD 2300555). The relaxed volume is 4.6% smaller."], "notes_on_the_results": {"notes": ["Relaxed V₃Si: space group Pm-3n, 8 atoms in the primitive cell, 12.64 Å³ per atom, 5.94 g/cm³", "Neighbours: V has 10 V (2 at 2.33 and 8 at 2.85 Å) and 4 Si at 2.60 Å. Si has 12 V at 2.60 Å [icosahedron].", "Formation energy: −0.490 eV per atom, from bcc V (space group Im-3m) and Si (space group Fd-3m).", "Magnetism: no moments. No lower state came from starting with parallel or opposed spins.", "Band gap (vdW-DF-cx): none, so it is a metal. The density of states at the Fermi level, averaged over about 0.1 eV, is 1.90 per eV per atom."]}, "run_times": {"this_calculation": ["VASP, vdW-DF-cx single point, 8 runs (8 atoms): from 29 s (256 k-points, light settings) to 2.0 min (256 k-points, spin-polarised, light settings) on 16 vCPUs, summing to 9.7 min.", "VASP, vdW-DF-cx single point, 3 runs (16 atoms, 128 k-points, spin-polarised, light settings): 2.6 to 3.3 min each on 32 vCPUs, summing to 9.0 min.", "The learned potential PET-OMat, finite-difference Hessian to precondition DFT's relaxation (8 atoms): 11 s on 4 vCPUs (Intel Xeon).", "VASP, vdW-DF-cx relaxation (8 atoms, 256 k-points, 3 steps): 91 s on 16 vCPUs (Intel Xeon).", "VASP, vdW-DF-cx single point with band energies (8 atoms, 500 k-points, bands at 72 k-points): 2.0 min on 16 vCPUs (Intel Xeon).", "Together these used 8.4 vCPU-hours."]}}